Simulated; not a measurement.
{"formula": "Ni4GeP", "space_group": "Pnma", "property": "plasma frequency and Fermi velocity", "method": {"name": "r²SCAN", "program": "The DFT code and BoltzTraP2 26.3.1", "known_error": "In our tests on 28 metals, its plasma frequencies missed the measured ones by 13% in the median and were mostly too high, most of all in the magnets Fe and FeSn, at 1.7 and 2.6 times the measured."}, "notes": ["BoltzTraP2 interpolated the bands from 928 irreducible k-points. The sums over the Fermi surface are at 300 K, without spin–orbit coupling. The plasma frequency is Drude's, unscreened. All electrons are taken to have one mean free path λ, which isn't calculated. Correlations that make electrons heavier are left out."], "values": {"plasma_frequency_eV": 3.63, "rms_fermi_velocity_1e5_m_per_s": 3.75, "resistivity_times_mean_free_path_1e-16_ohm_m2": 16.2, "lowest_plasma_frequency_eV": 3.12, "highest_plasma_frequency_eV": 4.04, "resistivity_times_mean_free_path_along_best_axis_1e-16_ohm_m2": 12.0, "resistivity_times_mean_free_path_along_worst_axis_1e-16_ohm_m2": 24.1}, "structure": {"cell": {"a": 5.936, "b": 3.285, "c": 14.013}, "sites": [["Ni", "4c", 0.0061, 0.25, 0.0646], ["Ni", "4c", 0.0568, 0.25, 0.7929], ["Ni", "4c", 0.1251, 0.25, 0.3477], ["Ni", "4c", 0.1316, 0.25, 0.5492], ["Ge", "4c", 0.2519, 0.25, 0.1898], ["P", "4c", 0.2506, 0.25, 0.9407]], "relaxed_in": "r²SCAN", "starting_structure": "a calculated one from the Alexandria database"}, "ground_state": {"method": "r²SCAN", "program": "dft", "energy_above_hull_meV_per_atom": 20, "magnetic_order": "none"}, "notes_on_the_results": {"notes": ["The plasma frequency is 4.04 eV along a, 3.68 along c and 3.12 along b, with a root mean square of 3.63. On their own k-mesh, these sums have 0.41 states per eV and atom at the Fermi level.", "The resistivity times λ is 12.0 × 10⁻¹⁶ Ω m² along a, 16.7 along c and 24.1 along b, with a harmonic mean of 16.2."]}, "run_times": {"this_property": ["r²SCAN single point with band energies, 8 runs (24 atoms, 160 k-points): from 30 s (bands at 64 k-points) to 2.4 min (bands at 320 k-points) on 16 vCPUs (Intel Xeon), summing to 12 min.", "BoltzTraP2, band interpolation and Boltzmann transport, 4 runs (24 atoms): from 3 s (10 bands, 64 irreducible k-points) to 7 s (12 bands, 928 irreducible k-points) on 4 vCPUs (AMD EPYC), summing to 19 s.", "Together these used 3.3 vCPU-hours."]}}